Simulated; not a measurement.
{"formula": "OsGa2", "space_group": "Fddd", "property": "Mössbauer parameters", "of": {"nucleus": "189Os"}, "method": {"name": "r²SCAN", "program": "dft", "known_error": "These runs use's own PAW data, which differ from the ground state's."}, "notes": ["The parameters are for atoms at rest. Velocities are for the γ ray of 36.2 keV. The coupling is eQVzz, for the ground level's tabulated quadrupole moment Q of +860 mb (Stone, IAEA, INDC(NDS)-0833, 2021).", "The isomer shift is against a source of ¹⁸⁹Ir, from the density at the nucleus by a straight line that is fitted to the measured shifts of 5 sites. So few sites, none of them in an alloy, make the known error itself unsure, and three of them are complex ions, which we calculated in salts of our own choice. We haven't compared this nucleus's calculated couplings with measured ones.", "Spin–orbit coupling is left out, which can move the gradients at and beside Os. In our tests it moved some heavy elements' by next to nothing, and Bi's in Bi₂Se₃ by over half.", "The remaining notes are on the crystal's structure and ground state.", "In an intermetallic compound, boride, carbide or silicide of a transition metal, the gap in r²SCAN can be too wide as well as too narrow."], "caution": "The crystal's structure or ground state is in some doubt; see the notes after the results.", "values": {"sites": {"Os": {"isomer_shift_mm_per_s": 1.49, "quadrupole_coupling_mm_per_s": -7.44, "Vzz_1e21_V_per_m2": -10.5, "asymmetry": 0.01, "Vzz_axis": "along a"}}}, "structure": {"origin_choice": 2, "cell": {"a": 4.718, "b": 8.256, "c": 8.706}, "sites": [["Os", "8a", 0.125, 0.125, 0.125], ["Ga", "16f", 0.125, 0.4577, 0.125]], "relaxed_in": "r²SCAN", "starting_structure": "a calculated one from the Materials Project"}, "ground_state": {"method": "r²SCAN", "program": "dft", "energy_above_hull_meV_per_atom": 60, "magnetic_order": "none"}, "notes_on_the_results": {"notes": ["By Löwdin's projections in the DFT code, Os's d orbitals hold 7.23 electrons, and dxy + dx²−y² − (dxz + dyz)/2 − dz² is −0.02, with z along the axis of Vzz. These counts move charge from anions to cations, so they compare only between sites with like neighbours, and to about 0.03 electron. A positive imbalance makes Vzz more positive, but uneven p orbitals, which aren't counted, often outweigh it.", "The remaining notes are on the crystal's structure and ground state.", "Learned potentials relaxed some other structures of this formula and put them higher, and DFT didn't calculate them, so one may still be lower."]}, "run_times": {"this_property": ["r²SCAN single point with electric field gradients (6 atoms, 8×8×8 k-mesh): 18 s on 4 vCPUs (Intel Xeon).", "r²SCAN single point (6 atoms, 8×8×8 k-mesh): 14 s on 4 vCPUs (AMD EPYC).", "Together these used 2.1 vCPU-minutes."]}}